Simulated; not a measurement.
{"formula": "CuC6N2H4SCl", "space_group": "Ima2", "property": "orbital make-up of the electronic states", "method": {"name": "r²SCAN+rVV10, with Löwdin's projections of the states", "program": "our DFT code", "known_error": "In our tests on 61 crystals, our DFT code and VASP agreed within 0.05 eV on a centre and 1 point on a share nine times in ten, but another choice of orbitals often changes a share by 10 to 60% of itself, and typically moves a centre by 0.1 eV, or by 0.3 for an early metal's d and 0.7 for a metal's p."}, "notes": ["Our DFT code projects the states on free atoms' orbitals, made orthogonal by Löwdin's method, and our own script averages over energy, so counts and shares are approximate.", "A shell's centre is the mean energy of the middle 80% of its filled states, over all its element's atoms, and its marks are the means around their 10% and 90% points. Its count includes its share of the bonds, so a formally empty shell has one too.", "Energies are from the valence-band top, and states are counted down to −12 eV. A shell may have gaps between its marks, so its centre is a mean and needn't be a level. Weight in a distant band can pull a mark far out, and the centre too.", "The shares of the highest filled and the lowest empty state are means over any states that are degenerate with them. Those within 0.3 eV can differ, since a flatter band nearby can outweigh that state.", "The rest of the states lies in shells that aren't named, such as most elements' outer s, or in no orbital, as between the atoms. Most metals' empty p shells aren't projected on, so their neighbours' counts and shares take in part of that weight.", "The remaining notes are on the crystal's structure and ground state.", "r²SCAN binds monovalent Cu in halides too weakly against divalent Cu and the metal, by 0.3 to 0.5 eV for each Cu atom in our tests against measurement. So it makes the real CuCl, CuBr and CuI unstable, and halides with less Cu too stable.", "r²SCAN+rVV10 puts Cu's and Ag's filled d levels too high, so such a compound's gap is typically 0.6 to 1.1 eV too narrow, and can close."], "caution": "Some of these results are doubtful; see the notes after them.", "values": {"filled_shells": {"Cu 3d": {"electrons_per_atom": 9.7, "centre_eV": -1.04, "lower_mark_eV": -3.4, "upper_mark_eV": -0.2}, "C 2p": {"electrons_per_atom": 2.7, "centre_eV": -5.94, "lower_mark_eV": -10.4, "upper_mark_eV": -2.2}, "N 2p": {"electrons_per_atom": 3.6, "centre_eV": -6.13, "lower_mark_eV": -10.1, "upper_mark_eV": -2.8}, "H 1s": {"electrons_per_atom": 0.7, "centre_eV": -6.79, "lower_mark_eV": -10.3, "upper_mark_eV": -4.4}, "S 3p": {"electrons_per_atom": 3.2, "centre_eV": -5.45, "lower_mark_eV": -9.5, "upper_mark_eV": -2.2}, "Cl 3p": {"electrons_per_atom": 5.7, "centre_eV": -2.92, "lower_mark_eV": -4.1, "upper_mark_eV": -0.5}}, "shares_within_0.3_eV_of_the_valence_band_top_percent": {"Cu 3d": 68, "Cl 3p": 19, "N 2p": 5, "C 2p": 3, "S 3p": 1, "the rest": 4}, "shares_within_0.3_eV_of_the_conduction_band_bottom_percent": {"N 2p": 35, "C 2p": 30, "S 3p": 22, "Cu 3d": 8, "Cl 3p": 2, "the rest": 4}, "shares_of_the_highest_filled_state_percent": {"Cu 3d": 66, "Cl 3p": 29, "N 2p": 3, "C 2p": 1, "the rest": 1}, "shares_of_the_lowest_empty_state_percent": {"N 2p": 33, "C 2p": 30, "S 3p": 25, "Cu 3d": 6, "Cl 3p": 2, "the rest": 4}}, "structure": {"cell": {"a": 12.108, "b": 3.728, "c": 15.456}, "sites": [["Cu", "4a", 0, 0, 0], ["C", "8c", 0.1323, 0.2376, 0.3085], ["C", "8c", 0.191, 0.1227, 0.8794], ["C", "8c", 0.1914, 0.0973, 0.2408], ["N", "8c", 0.1474, 0.5238, 0.4518], ["H", "8c", 0.043, 0.2559, 0.8082], ["H", "8c", 0.1472, -0.0135, 0.186], ["S", "4b", 0.25, 0.6522, 0.5137], ["Cl", "4a", 0, 0, 0.5948]], "relaxed_in": "r²SCAN+rVV10", "starting_structure": "a measured one from the Crystallography Open Database"}, "ground_state": {"method": "r²SCAN+rVV10", "program": "our DFT code", "energy_above_hull_meV_per_atom": 294, "magnetic_order": "none"}, "notes_on_the_results": {"notes": ["What a shell has below the lowest energy that is counted, as in the 2s bands of N, O and F, is left out, so its count can be short. That limit may run through a band here, so the marks and centres of C 2p, N 2p and H 1s may depend on it.", "The remaining notes are on the crystal's structure and ground state.", "Its volume ends 6% smaller than in the measured structure from which it began. The calculation leaves out thermal and zero-point expansion."]}, "run_times": {"this_property": ["Our DFT code, r²SCAN+rVV10 single point with density of states (30 atoms, 8×8×8 k-mesh, 16×16×16 k-mesh for the density of states): 4.0 min on 16 vCPUs (AMD EPYC)."]}}